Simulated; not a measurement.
{"formula": "MgSe", "space_group": "P6_3/m", "property": "band gap under pressure", "method": {"name": "r²SCAN+rVV10, from cells of slightly less and more volume with the shape and atoms relaxed, at 0 K", "program": "dft", "known_error": "In our tests of r²SCAN on nine mostly stiff crystals without moments, the gap's dE/d ln V was on average 1.0 eV from the measured one and its dE/dP 7 meV per GPa, though a soft crystal's error per GPa can be many times that."}, "notes": ["The remaining notes are on the crystal's structure and ground state.", "The gap in r²SCAN+rVV10 is typically 20 to 30% too narrow, by our tests."], "structure": {"cell": {"a": 10.06, "c": 4.294}, "sites": [["Mg", "6h", 0.0701, 0.417, 0.25], ["Se", "6h", 0.0892, 0.6856, 0.25]], "relaxed_in": "r²SCAN+rVV10", "starting_structure": "a calculated one from the Alexandria database"}, "values": {"gap_slope_with_pressure_meV_per_GPa": null, "gap_slope_with_log_volume_eV": null, "least_direct_gap_slope_with_log_volume_eV": -4.09, "hydrostatic_bulk_modulus_GPa": 36.9}, "measured": ["Measured on MgSe (Fm-3m): bulk modulus 62.8 GPa (powder, energy-dispersive X-ray diffraction under pressure)."], "ground_state": {"method": "r²SCAN+rVV10", "program": "dft", "energy_above_hull_meV_per_atom": 120, "band_gap_eV": 3.45, "magnetic_order": "none"}, "notes_on_the_results": {"notes": ["With 2% less and more volume (steps of 0.02 in ln V), and the shape and atoms relaxed, the pressure changes by +0.76 and −0.71 GPa, which is a bulk modulus of 36.9 GPa. Each 1% of volume changes a by 0.42% and c by 0.17%.", "The r²SCAN+rVV10 gap changes by +67 meV when squeezed and by −81 meV when stretched. Those make no single slope, as the top of the valence bands moves to another k-point when squeezed. The squeezed side alone gives a dE/d ln V of −3.35 eV and the stretched side −4.07, and neither counts as a result.", "The least direct gap changes by +82 meV when squeezed and by −81 meV when stretched, so its dE/d ln V is −4.09 eV and its dE/dP is 110.9 meV per GPa.", "The remaining notes are on the crystal's structure and ground state.", "The crystal lies 120 meV per atom above another structure of this formula, a measured one (COD 9008673) in space group Fm-3m."]}, "run_times": {"this_property": ["r²SCAN+rVV10 relaxation in a fixed cell, 7 runs (12 atoms, 144 k-points): from 6 s (1 step) to 14 s (4 steps) on 16 vCPUs (AMD EPYC), summing to 68 s.", "r²SCAN+rVV10 single point with band energies, 3 runs (12 atoms, 54 k-points): from 8 s (bands at 35 k-points) to 8 s (bands at 34 k-points) on 16 vCPUs (AMD EPYC), summing to 24 s.", "Together these used 25 vCPU-minutes."]}}